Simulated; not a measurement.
{"formula": "LaSbTe", "space_group": "I4/mmm", "property": "Bader charges", "method": {"name": "r²SCAN+rVV10, with Bader's analysis of the density", "program": "our DFT code", "known_error": "In our tests on over 100 crystals, our DFT code's and VASP's mean charges of an element differed by 0.01 e in the median, and by about 0.3 e at most, in perchlorates, where our DFT code's match a calculation with all the electrons."}, "notes": ["A Bader charge is not an oxidation state: in a salt it's usually smaller, and in an alloy it also counts how the atoms share the space.", "Our own script averages the atoms' charges, and gives any maximum of the density on a bond between two like atoms of a non-metal or metalloid to those atoms.", "Electrons between the atoms, as in an electride, count as an atom's unless the density has a maximum there.", "The values leave out spin–orbit coupling."], "caution": "The crystal's structure or ground state is in some doubt; see the notes after the results.", "values": {"mean_charges_e": {"La": 1.64, "Sb": -0.52, "Te": -1.12}, "mean_basin_volumes_Å3": {"La": 22.5, "Sb": 32.1, "Te": 38.6}}, "structure": {"cell": {"a": 4.391, "c": 19.344}, "sites": [["La", "4e", 0, 0, 0.1389], ["Sb", "4c", 0, 0.5, 0], ["Te", "4e", 0, 0, 0.3128]], "relaxed_in": "r²SCAN+rVV10", "starting_structure": "a calculated one from the Alexandria database"}, "ground_state": {"method": "r²SCAN+rVV10", "program": "our DFT code", "energy_above_hull_meV_per_atom": 13, "magnetic_order": "none"}, "notes_on_the_results": {"notes": ["The remaining notes are on the crystal's structure and ground state.", "The crystal lies 13 meV per atom above another structure of this formula, one from the Materials Project in space group P4/nmm."]}, "run_times": {"this_property": ["Our DFT code, r²SCAN+rVV10 single point with Bader charges (6 atoms, 512 k-points): 25 s on 4 vCPUs (Intel Xeon)."]}}